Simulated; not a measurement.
{"formula": "Tl4CaMn3F12", "space_group": "Im-3m", "property": "effective masses", "method": {"name": "r²SCAN+U without spin–orbit coupling or phonons, as the bare bands' conductivity masses, averaged over each edge's carriers at 300 K", "program": "The DFT code and BoltzTraP2 26.3.1"}, "notes": ["The distance to the next band is the least at one k-point, among the states within 0.1 eV of the edge.", "Spin–orbit coupling on its heavy atoms can change the masses markedly.", "The moments are held in their order, which a real crystal may have lost at 300 K. Another order, even of nearly the same energy, can halve or double a heavy mass.", "The calculated cell is nearly 8 copies of a smaller one. That folds the bands, so the next band can be the same one, brought from another wavevector.", "These masses can depend strongly on the U, and with the same U two codes differed by a quarter in one of our tests. Real carriers in such a crystal may hop as small polarons, which are left out.", "The remaining notes are on the crystal's structure and ground state.", "In our tests on five chlorides and bromides, the gap in r²SCAN with a U was up to 1.5 eV too narrow. We have tested no fluoride, whose gap may be several eV too narrow.", "With spin–orbit coupling a gap in r²SCAN+U is usually too narrow, so it needn't be nearer the real one than the gap without.", "r²SCAN+U can choose the wrong magnetic order, or give one to a crystal that really has none."], "caution": "Some of these results are doubtful; see the notes after them.", "structure": {"cell": {"a": 8.585}, "sites": [["Tl", "8c", 0.25, 0.25, 0.25], ["Ca", "2a", 0, 0, 0], ["Mn", "6b", 0, 0.5, 0.5], ["F", "12d", 0.25, 0, 0.5], ["F", "12e", 0.2579, 0, 0]], "relaxed_in": "r²SCAN+U (U = 1.7 eV on Mn)", "starting_structure": "a calculated one from the Alexandria database"}, "values": {"electron_mass_mₑ": 0.52, "electron_density_of_states_mass_mₑ": 1.0, "effective_density_of_conduction_states_at_300_K_per_cm3": 2.5e+19, "distance_to_the_next_conduction_band_of_its_spin_eV": 0.0, "hole_mass_mₑ": 7.2, "hole_density_of_states_mass_mₑ": 12, "effective_density_of_valence_states_at_300_K_per_cm3": 1.1e+21, "distance_to_the_next_valence_band_of_its_spin_eV": 0.0}, "ground_state": {"method": "r²SCAN+U", "program": "dft", "energy_above_hull_meV_per_atom": 12, "magnetic_order": "antiferromagnetic"}, "notes_on_the_results": {"notes": ["Two bands of one spin meet at the conduction bottom, to within 5 meV.", "Three bands of one spin meet at the valence top, to within 5 meV.", "The remaining notes are on the crystal's structure and ground state.", "The ground state's band edges weren't searched for again with spin–orbit coupling, so its gap with that may be too wide."], "on_the_method": {"known_error": "We have no test on magnets or on bands as narrow as its holes', whose masses depend strongly on the functional and the U, and whose real carriers often hop as small polarons."}}, "run_times": {"this_property": ["r²SCAN+U single point with band energies, 6 runs (40 atoms, 54 k-points, spin-polarised): from 36 s (bands at 10 k-points) to 5.7 min (bands at 320 k-points) on 16 vCPUs (Intel Xeon), summing to 15 min.", "BoltzTraP2, band interpolation and Boltzmann transport (40 atoms, 18 bands, 153 irreducible k-points): 10 s on 4 vCPUs (AMD EPYC).", "Together these used 4.0 vCPU-hours."]}}